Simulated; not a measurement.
{"formula": "La10Bi8O27", "space_group": "P1", "property": "surface energy and band edges", "of": {"face": "(0 0 1)", "terminations": ["2 O, with O at 0.62 Å beneath it as cut", "O, with O at 0.11 Å and O at 0.69 Å beneath it as cut"]}, "method": {"name": "r²SCAN on a slab", "program": "dft"}, "notes": ["The cut breaks 4.8 La–O (2.47 to 2.54 Å) bonds per nm², for the two new faces together.", "The slab's two sides differ, so its energy and stress are their means, and any pair of numbers is in the order of the terminations.", "The slab is bare and stoichiometric. A learned potential (PET-OMat) chose its cut.", "The values leave out spin–orbit coupling.", "The remaining notes are on the crystal's structure and ground state.", "The gap in r²SCAN is typically 20 to 30% too narrow, by our tests.", "With spin–orbit coupling a gap in r²SCAN is usually too narrow, so it needn't be nearer the real one than the gap without."], "caution": "Some of these results are doubtful; see the notes after them.", "structure": {"cell": {"a": 8.222, "b": 10.399, "c": 10.429, "alpha": 70.92, "beta": 78.59, "gamma": 78.57}, "sites": [["La", "1a", 0, 0, 0], ["La", "1a", 0.0014, 0.6818, 0.3094], ["La", "1a", 0.1707, 0.6763, 0.6381], ["La", "1a", 0.1753, 0.3406, 0.9488], ["La", "1a", 0.3389, 0.6752, 0.9698], ["La", "1a", 0.497, 0.7013, 0.3037], ["La", "1a", 0.5022, 0.0086, 0.9674], ["La", "1a", 0.6756, 0.6463, 0.6429], ["La", "1a", 0.6785, 0.3342, 0.9497], ["La", "1a", 0.8353, 0.6769, 0.9687], ["Bi", "1a", 0.0075, 0.3419, 0.6424], ["Bi", "1a", 0.1725, 0.0029, 0.3022], ["Bi", "1a", 0.3326, 0.3637, 0.2845], ["Bi", "1a", 0.3371, 0.9797, 0.6652], ["Bi", "1a", 0.4979, 0.3438, 0.6406], ["Bi", "1a", 0.6719, 0.0012, 0.3021], ["Bi", "1a", 0.8397, 0.3643, 0.2864], ["Bi", "1a", 0.8373, 0.9808, 0.6658], ["O", "1a", 0.0431, 0.7497, 0.075], ["O", "1a", 0.0712, 0.3894, 0.3207], ["O", "1a", 0.1142, 0.9199, 0.6191], ["O", "1a", 0.1307, 0.5862, 0.8797], ["O", "1a", 0.2032, 0.7845, 0.38], ["O", "1a", 0.2105, 0.0909, 0.081], ["O", "1a", 0.2249, 0.3947, 0.698], ["O", "1a", 0.2651, 0.9378, 0.8766], ["O", "1a", 0.3168, 0.5698, 0.2473], ["O", "1a", 0.3748, 0.3883, 0.0794], ["O", "1a", 0.41, 0.7677, 0.7074], ["O", "1a", 0.4487, 0.9499, 0.2537], ["O", "1a", 0.4641, 0.5655, 0.5521], ["O", "1a", 0.4678, 0.2662, 0.8583], ["O", "1a", 0.5419, 0.7694, 0.0549], ["O", "1a", 0.5602, 0.0284, 0.7241], ["O", "1a", 0.6341, 0.57, 0.893], ["O", "1a", 0.6997, 0.0894, 0.085], ["O", "1a", 0.7083, 0.7828, 0.3913], ["O", "1a", 0.7279, 0.3929, 0.6945], ["O", "1a", 0.7726, 0.5709, 0.2477], ["O", "1a", 0.8247, 0.9386, 0.8773], ["O", "1a", 0.8486, 0.7691, 0.7063], ["O", "1a", 0.8874, 0.385, 0.0819], ["O", "1a", 0.9471, 0.9462, 0.2503], ["O", "1a", 0.9696, 0.2532, 0.8624], ["O", "1a", 0.9745, 0.5599, 0.5581]], "relaxed_in": "r²SCAN", "starting_structure": "a calculated one from the Materials Project", "slab": {"atoms": 135, "thickness_A": 29.3, "surface_cell": {"a": 8.22, "b": 10.4, "gamma": 78.6}}}, "values": {"mean_surface_energy_J_per_m2": null, "ionisation_energy_eV": null, "electron_affinity_eV": null}, "ground_state": {"method": "r²SCAN", "program": "dft", "energy_above_hull_meV_per_atom": 3, "magnetic_order": "none"}, "notes_on_the_results": {"notes": ["As cut, the slab has an electric field inside, from a polar cut or from charge that passes between its sides, and it wasn't relaxed. Another termination of this face needn't have one. Such a field tilts a slab's levels, and makes its energy depend on its thickness. So its figures are unreliable, and none is given as a value.", "The remaining notes are on the crystal's structure and ground state.", "The ground state's band edges weren't searched for again with spin–orbit coupling, so its gap with that may be too wide."], "on_the_method": {"known_error": "None applies, since it gives no value."}}, "run_times": {"this_property": ["The learned potential PET-OMat, first guess at the structure, which DFT may not use (45 atoms): 14 s on 4 vCPUs (AMD EPYC).", "The learned potential PET-OMat, screening and relaxations of candidate slabs, 7 runs: from 13 s (at most 128 atoms) to 6.7 min (at most 200 atoms, 2 faces) on 16 vCPUs, summing to 26 min.", "r²SCAN single point, 13 runs: from 19 s (45 atoms, 18 k-points) to 5.6 min (180 atoms, 6 k-points, cell with vacuum) on 16 vCPUs (AMD EPYC), summing to 32 min.", "r²SCAN single point, 3 runs (135 atoms, cell with vacuum): from 6.3 min (28 k-points) to 8.9 min (42 k-points) on 32 vCPUs (AMD EPYC), summing to 23 min.", "r²SCAN single point with band energies, 2 runs (45 atoms, bands at 1 k-point): 16 s (8 k-points) and 17 s (12 k-points) on 16 vCPUs (AMD EPYC).", "HSE06 single point with band energies (45 atoms, 12 k-points, bands at 2 k-points): 59 s on 32 vCPUs (AMD EPYC).", "Together these used 28 vCPU-hours.", "These runs were for 5 cuts of its faces together."]}}